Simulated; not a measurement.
{"material": "amorphous SiO₂/largely crystalline HfO₂ with an oxide layer of 75% Ce and 25% Dy", "family": "dipole layers between amorphous silica and largely crystalline hafnia", "design": {"dopant": "Ce", "codopant": "Dy", "share": 25}, "added_cations_1e14_per_cm2": {"Ce": 5.44, "Dy": 1.81}, "method": "Learned potentials made this structure. NEP89 quenched the two films, and PET-MAD relaxed them, and then, with every mass set to 25 u, melted the middle of the stack at 5000 K, held it at 3200 K for 4.5 ps, cooled it to 1400 K in 9 ps and then to 100 K, and relaxed it. r²SCAN in our DFT code at 500 eV (PAW, Γ point, dipole correction) then relaxed it for up to 12 steps, towards 0.12 eV/Å. Atoms tagged 0 stayed where the potentials put them, and those tagged 2 moved as one body. The undoped stacks' and crystalline oxides' values were calculated beforehand in our DFT code, with the same PAW files. A threshold shift is the vacuum step of a blank, which is the same stack with a layer of HfO₂, less this stack's. The learned potential is poor for open 4f shells, so it melted Y in place of Dy, and only the DFT relaxation tells the two apart. There Dy is trivalent, with its 4f electrons held in the core, so their levels are left out of the gap.", "check_against_measurements": "This method missed its check: for six elements, differences between mean shifts were 0.32 V off, where 0.25 was allowed and predicting no change gives 0.44. That supports a large change's direction, and not its size. The other quantities are unchecked. No measured shift was compared for Ce. Measured with Dy alone, in other stacks: about −0.25 V from a 1 nm cap, of which an unknown share reached the interface (Van Elshocht et al., Journal of Vacuum Science and Technology B 27, 209, 2009).", "limits": "There is no silicon channel, gate metal or fixed charge, and the layer was put at the interface by hand. The potentials have no explicit long-range electrostatics. PET-MAD's energies favour large dipoles more than r²SCAN's do, so it probably exaggerates differences between layers. The slab's free faces can set its gap. The melt's height is fixed by an assumed volume for each oxide, which the added thickness mostly repeats.", "note": "This is one small glass. Its step scatters from glass to glass by 0.6 to 1.2 V, depending on the layer, so only the mean of many is a prediction. A state's shares are as our DFT code divides it among the atoms, and another division would give other shares.", "caution": "Some of these results are doubtful; see the notes after them.", "zero_of_the_shifts": "The blank only adds HfO₂ to HfO₂, which should shift nothing, yet its vacuum step lies 0.26 ± 0.05 V from that of the stack with no layer, for an unknown cause. So the zero of these shifts is unsure by about that much, and those from the blank were mostly more negative than the measured ones.", "threshold_shift_of_all_cells_V": {"mean": -0.391, "standard_error": 0.057, "cells": 126, "mean_from_the_stack_with_no_layer": -0.13}, "r2SCAN": {"vacuum_step_hafnia_less_silica_eV": -0.85, "slab_gap_eV": 1.87, "highest_filled_state_shares": {"O": 0.91, "Si": 0.0, "Hf": 0.03, "Ce": 0.05, "Dy": 0.01}, "lowest_empty_state_shares": {"O": 0.04, "Si": 0.0, "Hf": 0.0, "Ce": 0.95, "Dy": 0.0}, "threshold_shift_V": -0.739, "largest_force_left_eV_per_angstrom": 0.097, "dopants": {"Ce": {"effective_coordination_number": 4.92, "oxygen_bond_angstrom": 2.227, "share_of_its_oxygens_on_Si": 0.12, "share_of_its_oxygens_on_Hf": 0.62}, "Dy": {"effective_coordination_number": 5.13, "oxygen_bond_angstrom": 2.24, "share_of_its_oxygens_on_Si": 0.1, "share_of_its_oxygens_on_Hf": 0.5}}, "Si_O_Si_bridges": 45, "oxygens_on_one_Si": 6, "O_O_bonds": 0}, "structure_from_the_learned_potentials": {"cell_angstrom": [10.5, 10.5, 29.0], "elements": "O Si O O Si O O O O O O O Si Si O O Si Si O O Si O O O O O O Si Si O Si Si O Si Si Si O Si O O O Si Si O O O O O Si Si O O Si Si O O O O O O Si O O O O Si O O O O Si O O O O Hf O O Hf O O O O O O O Hf O O O O O O Hf O O O O Hf O O O Hf Hf O O Hf Hf O O O O O O O O Hf O Hf O Hf Hf O Hf O Hf O Hf O Hf Hf O Hf O O Hf O Hf Hf O O Hf O Hf O Ce O O O Ce O O Dy O O O O Ce Ce O Ce Dy O O O O Ce", "tags": "11101010001001110000010010011111101100010101111100010010000101001011001012222211221111222121212211221211112221111112122212222121211121212221121111111111111111111111111", "positions_angstrom": [[4.258, 3.8, 10.26], [1.604, 7.356, 11.548], [0.924, 0.52, 10.809], [10.174, 3.996, 5.065], [4.688, 2.446, 11.037], [6.128, 1.006, 5.543], [5.473, 1.61, 9.901], [4.032, 7.667, 8.166], [0.287, 7.834, 7.381], [8.171, 8.088, 7.73], [5.53, 2.845, 12.354], [9.475, 1.37, 5.456], [5.433, 10.312, 6.437], [3.028, 3.87, 9.234], [10.055, 8.831, 9.662], [9.058, 10.067, 11.656], [9.619, 8.668, 8.13], [2.504, 10.096, 6.698], [2.319, 4.42, 5.443], [2.261, 8.677, 5.896], [0.765, 8.012, 5.836], [6.818, 6.974, 9.738], [1.303, 0.606, 6.326], [10.314, 9.224, 5.225], [0.559, 8.583, 12.012], [5.412, 8.695, 6.119], [7.575, 3.194, 5.367], [0.803, 4.618, 10.724], [5.261, 9.311, 11.677], [2.158, 2.464, 9.329], [6.881, 6.727, 11.339], [7.885, 0.678, 11.271], [10.104, 4.243, 9.716], [4.936, 7.294, 6.862], [6.139, 4.268, 12.955], [1.818, 1.889, 10.832], [6.409, 2.52, 7.669], [6.594, 1.3, 8.73], [6.242, 6.45, 7.309], [2.076, 5.018, 9.823], [8.523, 5.543, 8.289], [10.463, 9.697, 10.956], [10.264, 0.127, 6.11], [7.916, 1.002, 9.634], [6.228, 6.619, 16.736], [6.507, 10.355, 11.564], [7.534, 4.065, 13.762], [5.807, 7.812, 11.947], [9.132, 2.937, 5.773], [0.816, 5.0, 5.697], [6.099, 10.469, 7.92], [2.169, 7.842, 10.091], [6.217, 2.586, 6.044], [9.75, 4.507, 8.162], [0.67, 5.982, 11.601], [9.269, 3.171, 7.377], [0.504, 5.069, 7.295], [4.152, 6.164, 5.985], [0.719, 6.55, 5.133], [4.305, 9.316, 10.337], [3.755, 4.588, 6.216], [9.99, 8.54, 15.477], [2.544, 9.824, 8.291], [3.454, 4.271, 7.78], [4.524, 9.733, 13.082], [7.463, 6.754, 8.302], [6.349, 5.239, 11.675], [8.292, 1.94, 12.141], [3.888, 0.28, 6.296], [4.923, 3.544, 5.717], [3.287, 8.665, 9.229], [9.679, 10.195, 7.572], [1.392, 4.114, 19.691], [2.704, 2.447, 21.915], [10.478, 2.439, 22.11], [4.108, 7.689, 22.405], [2.736, 0.69, 23.866], [7.988, 0.691, 23.867], [3.338, 8.284, 14.289], [3.892, 2.422, 18.195], [10.472, 5.936, 22.114], [7.982, 4.19, 23.881], [2.536, 3.488, 15.516], [6.379, 2.072, 18.823], [1.305, 2.241, 17.945], [3.894, 4.135, 20.256], [9.355, 4.186, 22.406], [2.732, 4.188, 23.876], [0.297, 0.684, 23.925], [6.866, 7.386, 19.339], [2.695, 5.933, 21.918], [5.763, 4.022, 16.699], [7.945, 5.934, 21.92], [8.233, 5.947, 19.768], [7.955, 2.45, 21.92], [10.478, 9.434, 22.106], [2.716, 6.958, 15.651], [3.501, 7.667, 20.074], [1.446, 2.438, 23.498], [7.985, 7.687, 23.871], [1.367, 0.764, 20.129], [5.543, 7.694, 23.935], [5.262, 3.897, 18.62], [10.477, 0.65, 18.7], [6.063, 9.765, 19.126], [9.259, 4.197, 20.338], [4.108, 4.19, 22.405], [6.697, 2.442, 23.502], [5.224, 9.438, 22.114], [8.148, 1.848, 15.236], [8.916, 0.691, 20.273], [2.745, 7.293, 12.641], [7.584, 9.712, 14.284], [1.03, 9.085, 18.834], [2.18, 9.569, 15.104], [0.293, 7.687, 23.93], [5.689, 10.292, 14.889], [5.548, 0.69, 23.928], [9.36, 7.685, 22.402], [5.541, 4.19, 23.934], [7.872, 9.236, 19.753], [4.114, 0.692, 22.402], [2.733, 7.687, 23.873], [6.692, 5.939, 23.506], [5.229, 2.442, 22.113], [8.034, 2.616, 19.815], [5.221, 5.942, 22.119], [2.701, 9.578, 19.808], [2.702, 9.437, 21.917], [2.598, 5.759, 19.586], [0.107, 4.167, 17.822], [0.233, 1.377, 14.432], [1.444, 9.434, 23.498], [6.813, 4.426, 19.738], [7.954, 9.437, 21.918], [2.523, 2.424, 19.721], [0.29, 4.186, 23.932], [9.365, 0.686, 22.4], [6.695, 9.439, 23.5], [3.917, 0.727, 20.222], [9.193, 7.682, 20.311], [1.441, 5.934, 23.502], [4.967, 8.589, 15.447], [5.096, 0.692, 17.945], [1.261, 5.994, 18.034], [5.242, 7.839, 17.888], [9.328, 2.406, 18.311], [8.919, 9.768, 18.158], [8.951, 5.397, 17.975], [8.817, 0.056, 15.958], [3.636, 9.665, 17.988], [6.578, 10.443, 16.694], [8.936, 8.165, 13.502], [1.03, 3.192, 11.573], [8.312, 6.554, 14.803], [3.288, 1.679, 11.515], [0.461, 0.112, 16.815], [3.846, 4.918, 15.751], [7.734, 5.11, 15.922], [8.341, 7.007, 11.865], [1.068, 8.304, 16.768], [2.079, 1.328, 15.844], [9.968, 4.035, 15.922], [4.361, 0.944, 15.903], [5.088, 4.941, 13.994], [4.06, 5.618, 18.171], [9.46, 2.796, 13.857]]}, "structure_after_r2SCAN": {"cell_angstrom": [10.5, 10.5, 29.0], "elements": "O Si O O Si O O O O O O O Si Si O O Si Si O O Si O O O O O O Si Si O Si Si O Si Si Si O Si O O O Si Si O O O O O Si Si O O Si Si O O O O O O Si O O O O Si O O O O Si O O O O Hf O O Hf O O O O O O O Hf O O O O O O Hf O O O O Hf O O O Hf Hf O O Hf Hf O O O O O O O O Hf O Hf O Hf Hf O Hf O Hf O Hf O Hf Hf O Hf O O Hf O Hf Hf O O Hf O Hf O Ce O O O Ce O O Dy O O O O Ce Ce O Ce Dy O O O O Ce", "tags": "11101010001001110000010010011111101100010101111100010010000101001011001012222211221111222121212211221211112221111112122212222121211121212221121111111111111111111111111", "positions_angstrom": [[4.202, 3.759, 10.251], [1.608, 7.368, 11.578], [0.871, 0.512, 10.789], [10.174, 3.996, 5.065], [4.642, 2.394, 10.99], [6.128, 1.006, 5.543], [5.442, 1.586, 9.857], [4.032, 7.667, 8.166], [0.287, 7.834, 7.381], [8.171, 8.088, 7.73], [5.494, 2.794, 12.303], [9.475, 1.37, 5.456], [5.433, 10.312, 6.437], [2.99, 3.852, 9.212], [10.034, 8.81, 9.669], [9.013, 10.05, 11.646], [9.619, 8.668, 8.13], [2.504, 10.096, 6.698], [2.319, 4.42, 5.443], [2.261, 8.677, 5.896], [0.765, 8.012, 5.836], [6.813, 7.024, 9.724], [1.303, 0.606, 6.326], [10.314, 9.224, 5.225], [0.54, 8.574, 12.007], [5.412, 8.695, 6.119], [7.575, 3.194, 5.367], [0.811, 4.625, 10.713], [5.295, 9.316, 11.652], [2.111, 2.451, 9.28], [6.879, 6.678, 11.299], [7.887, 0.699, 11.238], [10.101, 4.251, 9.717], [4.936, 7.294, 6.862], [6.034, 4.27, 12.829], [1.779, 1.867, 10.781], [6.409, 2.52, 7.669], [6.594, 1.3, 8.73], [6.242, 6.45, 7.309], [2.059, 5.02, 9.784], [8.523, 5.543, 8.289], [10.431, 9.677, 10.967], [10.264, 0.127, 6.11], [7.921, 0.994, 9.6], [5.526, 6.404, 16.283], [6.486, 10.419, 11.541], [7.458, 4.193, 13.594], [5.961, 7.871, 11.986], [9.132, 2.937, 5.773], [0.816, 5.0, 5.697], [6.099, 10.469, 7.92], [2.187, 7.845, 10.12], [6.217, 2.586, 6.044], [9.75, 4.507, 8.162], [0.712, 5.969, 11.616], [9.269, 3.171, 7.377], [0.504, 5.069, 7.295], [4.152, 6.164, 5.985], [0.719, 6.55, 5.133], [4.353, 9.271, 10.313], [3.755, 4.588, 6.216], [9.856, 8.597, 15.234], [2.544, 9.824, 8.291], [3.454, 4.271, 7.78], [4.48, 9.751, 13.003], [7.463, 6.754, 8.302], [6.166, 5.246, 11.543], [8.302, 1.998, 12.026], [3.888, 0.28, 6.296], [4.923, 3.544, 5.717], [3.29, 8.658, 9.229], [9.679, 10.195, 7.572], [1.028, 4.039, 19.561], [2.321, 2.341, 21.707], [10.095, 2.333, 21.902], [3.725, 7.582, 22.197], [2.353, 0.584, 23.658], [7.605, 0.584, 23.659], [3.294, 8.429, 14.29], [3.475, 2.304, 17.982], [10.089, 5.829, 21.906], [7.599, 4.083, 23.673], [2.227, 3.513, 15.308], [5.923, 1.95, 18.796], [0.884, 2.218, 17.828], [3.514, 4.016, 20.074], [8.972, 4.08, 22.198], [2.349, 4.081, 23.668], [-0.086, 0.578, 23.717], [6.534, 7.245, 18.9], [2.312, 5.827, 21.71], [5.456, 3.869, 16.59], [7.562, 5.827, 21.712], [7.821, 5.847, 19.568], [7.572, 2.343, 21.712], [10.095, 9.327, 21.898], [2.761, 7.113, 15.729], [3.155, 7.57, 19.849], [1.062, 2.332, 23.29], [7.602, 7.58, 23.663], [1.007, 0.663, 19.964], [5.16, 7.587, 23.727], [4.871, 3.757, 18.482], [10.104, 0.56, 18.571], [5.696, 9.584, 18.756], [8.902, 4.084, 20.089], [3.725, 4.084, 22.197], [6.314, 2.335, 23.294], [4.841, 9.332, 21.906], [7.887, 1.931, 14.909], [8.531, 0.573, 20.066], [2.733, 7.31, 12.698], [7.414, 9.766, 14.2], [0.668, 8.944, 18.712], [1.996, 9.626, 14.957], [-0.09, 7.581, 23.722], [5.589, 10.565, 14.764], [5.165, 0.584, 23.72], [8.977, 7.578, 22.194], [5.158, 4.083, 23.726], [7.514, 9.114, 19.47], [3.731, 0.585, 22.194], [2.35, 7.58, 23.665], [6.309, 5.832, 23.298], [4.846, 2.336, 21.904], [7.652, 2.502, 19.611], [4.838, 5.835, 21.911], [2.349, 9.486, 19.622], [2.319, 9.331, 21.709], [2.232, 5.665, 19.413], [-0.268, 4.119, 17.734], [-0.027, 1.369, 14.473], [1.061, 9.328, 23.29], [6.436, 4.32, 19.549], [7.571, 9.331, 21.71], [2.143, 2.333, 19.553], [-0.093, 4.079, 23.724], [8.982, 0.58, 22.192], [6.312, 9.332, 23.292], [3.559, 0.628, 20.021], [8.777, 7.58, 20.099], [1.058, 5.827, 23.294], [4.888, 8.869, 15.469], [4.768, 0.62, 17.736], [0.906, 5.904, 17.865], [4.762, 7.702, 17.603], [8.892, 2.248, 18.065], [8.598, 9.671, 17.932], [8.543, 5.297, 17.784], [8.676, 0.202, 15.749], [3.212, 9.598, 17.761], [6.431, 10.84, 16.529], [8.646, 8.127, 13.465], [1.045, 3.184, 11.539], [7.923, 6.667, 14.849], [3.252, 1.612, 11.443], [0.266, 0.031, 16.738], [3.618, 4.893, 15.59], [7.318, 5.072, 15.786], [8.36, 6.765, 11.842], [0.859, 8.329, 16.618], [1.838, 1.362, 15.815], [9.693, 4.038, 15.794], [4.077, 1.0, 15.727], [4.983, 4.863, 13.899], [3.69, 5.478, 18.006], [9.371, 2.947, 13.764]]}, "notes_on_the_results": {"known_limit": "Where our DFT code holds a lanthanide's 4f shell in the core, it uses pslibrary's PAW files with an added f projector. That projector was set by agreement with VASP, so a repeat in VASP isn't wholly independent. "}, "run_times": ["melt and quench of 2 cells with the learned potential PET-MAD, 64 runs (167 atoms): 2,269 to 6,037 s each on 4 vCPUs (AMD EPYC, Intel Xeon).", "r²SCAN relaxation in our DFT code, 127 runs (167 atoms): 453 to 4,989 s each on 16 vCPUs (AMD EPYC, Intel Xeon).", "HSE06 single point in our DFT code, 4 runs (167 atoms): 740 to 1,771 s each on 16 vCPUs (Intel Xeon).", "r²SCAN relaxation in our DFT code, with no result as it passed its time limit: 21,604 s on 16 vCPUs (Intel Xeon)."]}